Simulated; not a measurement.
{"series": "The ions of WOBrₙ, in the gas", "what_changes": "the number of Br ligands, n", "about": "These values are gathered from the members' own records, and the series may have further members that aren't given here. A pair of members is compared in the methods that have both. The methods disagree on it if two put it in opposite orders, each by more than any stated margin, and it's otherwise too close to tell if one is within that margin. Signs are counted likewise. A percentage is null where the mean size is within the margin. Agreement between methods doesn't show that they're right.", "quantities": [{"quantity": "the vertical ionisation energy, in eV", "methods_and_checks": ["Single points in PySCF, in a triple-zeta basis with diffuse functions (quadruple zeta for CCSD(T)), on ωB97X-D3(BJ) structures, with a shared spin–orbit shift and, unless the value is vertical, zero-point energy. A member may never have been made. The check that follows covers only the members that are marked as within it. On 24 measured vertical ionisation energies of transition metals' compounds (d⁰ and d¹⁰ halides and oxides, metallocenes and two carbonyls), ωB97M-V is off by a mean of 0.22 eV (2.3%), which passes the limit of 5% that was set beforehand, as do its trends."], "members": [{"member": "WO", "note": "The methods disagree on the spin of WO: the singlet is lower in r²SCAN-D4, by up to 0.03 eV. The relaxed WO is taken as the triplet in every method.", "ωB97M-V": 8.09, "PBE0-D3(BJ)": 7.76, "r²SCAN-D4": 7.59, "B2GP-PLYP-D3(BJ)": 7.89, "CCSD(T)": 7.95}, {"member": "WOBr", "ωB97M-V": 8.96, "PBE0-D3(BJ)": 9.0, "r²SCAN-D4": 8.96, "B2GP-PLYP-D3(BJ)": 8.84, "CCSD(T)": 8.91}, {"member": "WOBr2", "note": "The singlet of WOBr2 lies too close to its triplet to be sure of its spin.", "ωB97M-V": 8.87, "PBE0-D3(BJ)": 8.73, "r²SCAN-D4": 8.52, "B2GP-PLYP-D3(BJ)": 8.51, "CCSD(T)": 8.62}, {"member": "WOBr3", "ωB97M-V": 8.32, "PBE0-D3(BJ)": 8.08, "r²SCAN-D4": 7.87, "B2GP-PLYP-D3(BJ)": 7.8, "CCSD(T)": 8.0}, {"member": "WOBr4", "ωB97M-V": 10.14, "PBE0-D3(BJ)": 9.7, "r²SCAN-D4": 9.49, "B2GP-PLYP-D3(BJ)": 9.89, "CCSD(T)": 9.88}], "agreement": {"margin": 0.05, "all methods": {"on_each_member's_sign": {"agree": 5, "disagree": 0}, "on_each_pair's_order": {"agree": 9, "disagree": 1}}, "PBE0-D3(BJ) against ωB97M-V": {"on_each_member's_sign": {"agree": 5, "disagree": 0}, "on_each_pair's_order": {"agree": 10, "disagree": 0}, "mean_difference": -0.222, "mean_absolute_difference_as_percent_of_the_mean_size": 2.7, "mean_absolute_difference_in_changes_between_members_as_percent_of_their_mean_size": 24.3}, "r²SCAN-D4 against ωB97M-V": {"on_each_member's_sign": {"agree": 5, "disagree": 0}, "on_each_pair's_order": {"agree": 10, "disagree": 0}, "mean_difference": -0.39, "mean_absolute_difference_as_percent_of_the_mean_size": 4.4, "mean_absolute_difference_in_changes_between_members_as_percent_of_their_mean_size": 30.6}, "B2GP-PLYP-D3(BJ) against ωB97M-V": {"on_each_member's_sign": {"agree": 5, "disagree": 0}, "on_each_pair's_order": {"agree": 9, "disagree": 1}, "mean_difference": -0.29, "mean_absolute_difference_as_percent_of_the_mean_size": 3.3, "mean_absolute_difference_in_changes_between_members_as_percent_of_their_mean_size": 20.3}, "CCSD(T) against ωB97M-V": {"on_each_member's_sign": {"agree": 5, "disagree": 0}, "on_each_pair's_order": {"agree": 9, "disagree": 0, "too_close_to_tell": 1}, "mean_difference": -0.204, "mean_absolute_difference_as_percent_of_the_mean_size": 2.3, "mean_absolute_difference_in_changes_between_members_as_percent_of_their_mean_size": 13.9}}}, {"quantity": "the adiabatic ionisation energy, in eV", "methods_and_checks": ["Single points in PySCF, in a triple-zeta basis with diffuse functions (quadruple zeta for CCSD(T)), on ωB97X-D3(BJ) structures, with a shared spin–orbit shift and, unless the value is vertical, zero-point energy. A member may never have been made. Each ion has the lowest form that any start reached. Other isomers weren't searched for, and may lie lower. The check that follows covers only the members that are marked as within it. On 23 measured adiabatic ionisation energies of transition metals' compounds (small oxides, carbonyls, Cp compounds and three monofluorides), ωB97M-V is off by a mean of 0.22 eV (2.9%), which passes the limit of 5% that was set beforehand, as do its trends."], "members": [{"member": "WO", "note": "The methods disagree on the spin of WO: the singlet is lower in r²SCAN-D4, by up to 0.03 eV. The relaxed WO is taken as the triplet in every method.", "ωB97M-V": 8.07, "PBE0-D3(BJ)": 7.74, "r²SCAN-D4": 7.58, "B2GP-PLYP-D3(BJ)": 7.88, "CCSD(T)": 7.96}, {"member": "WOBr", "ωB97M-V": 8.42, "PBE0-D3(BJ)": 8.4, "r²SCAN-D4": 8.34, "B2GP-PLYP-D3(BJ)": 8.25, "CCSD(T)": 8.4}, {"member": "WOBr2", "note": "The singlet of WOBr2 lies too close to its triplet to be sure of its spin.", "ωB97M-V": 8.62, "PBE0-D3(BJ)": 8.49, "r²SCAN-D4": 8.32, "B2GP-PLYP-D3(BJ)": 8.31, "CCSD(T)": 8.48}, {"member": "WOBr3", "ωB97M-V": 7.96, "PBE0-D3(BJ)": 7.74, "r²SCAN-D4": 7.56, "B2GP-PLYP-D3(BJ)": 7.54, "CCSD(T)": 7.75}, {"member": "WOBr4", "note": "WOBr4⁺ has 1 new Br–Br contact at a bonding distance (2.73 Å). So this value isn't comparable with an intact ion's.", "ωB97M-V": 9.38, "PBE0-D3(BJ)": 9.25, "r²SCAN-D4": 9.26, "B2GP-PLYP-D3(BJ)": 9.29, "CCSD(T)": 9.38}], "agreement": {"margin": 0.05, "all methods": {"on_each_member's_sign": {"agree": 5, "disagree": 0}, "on_each_pair's_order": {"agree": 8, "disagree": 0, "too_close_to_tell": 2}}, "PBE0-D3(BJ) against ωB97M-V": {"on_each_member's_sign": {"agree": 5, "disagree": 0}, "on_each_pair's_order": {"agree": 9, "disagree": 0, "too_close_to_tell": 1}, "mean_difference": -0.166, "mean_absolute_difference_as_percent_of_the_mean_size": 2.0, "mean_absolute_difference_in_changes_between_members_as_percent_of_their_mean_size": 20.9}, "r²SCAN-D4 against ωB97M-V": {"on_each_member's_sign": {"agree": 5, "disagree": 0}, "on_each_pair's_order": {"agree": 8, "disagree": 0, "too_close_to_tell": 2}, "mean_difference": -0.278, "mean_absolute_difference_as_percent_of_the_mean_size": 3.3, "mean_absolute_difference_in_changes_between_members_as_percent_of_their_mean_size": 32.4}, "B2GP-PLYP-D3(BJ) against ωB97M-V": {"on_each_member's_sign": {"agree": 5, "disagree": 0}, "on_each_pair's_order": {"agree": 10, "disagree": 0}, "mean_difference": -0.236, "mean_absolute_difference_as_percent_of_the_mean_size": 2.8, "mean_absolute_difference_in_changes_between_members_as_percent_of_their_mean_size": 23.6}, "CCSD(T) against ωB97M-V": {"on_each_member's_sign": {"agree": 5, "disagree": 0}, "on_each_pair's_order": {"agree": 10, "disagree": 0}, "mean_difference": -0.096, "mean_absolute_difference_as_percent_of_the_mean_size": 1.1, "mean_absolute_difference_in_changes_between_members_as_percent_of_their_mean_size": 15.9}}}, {"quantity": "the adiabatic electron affinity, in eV", "methods_and_checks": ["Single points in PySCF, in a triple-zeta basis with diffuse functions (quadruple zeta for CCSD(T)), on ωB97X-D3(BJ) structures, with a shared spin–orbit shift and, unless the value is vertical, zero-point energy. A member may never have been made. Each ion has the lowest form that any start reached. Other isomers weren't searched for, and may lie lower. The check that follows covers only the members that are marked as within it. On 36 measured adiabatic electron affinities of transition metals' compounds (mostly oxides and carbonyls, with only two halides), ωB97M-V is off by a mean of 0.20 eV (9.8%), which passes the limit of 12% that was set beforehand, as do its trends."], "members": [{"member": "WO", "note": "It's within the check. The methods disagree on the spin of WO: the singlet is lower in r²SCAN-D4, by up to 0.03 eV. The relaxed WO is taken as the triplet in every method. The spin–orbit shift, which is only rough for a transition metal's ions, is 0.10 eV for this value.", "ωB97M-V": 0.99, "PBE0-D3(BJ)": 1.05, "r²SCAN-D4": 1.16, "B2GP-PLYP-D3(BJ)": 0.84, "CCSD(T)": 0.93}, {"member": "WOBr", "note": "The methods disagree on the spin of WOBr⁻: the singlet is lower in r²SCAN-D4, by up to 0.06 eV. The relaxed WOBr⁻ is taken as the triplet in every method.", "ωB97M-V": 1.99, "PBE0-D3(BJ)": 1.68, "r²SCAN-D4": 1.52, "B2GP-PLYP-D3(BJ)": 1.87, "CCSD(T)": 1.92}, {"member": "WOBr2", "note": "The singlet of WOBr2 lies too close to its triplet to be sure of its spin.", "ωB97M-V": 2.07, "PBE0-D3(BJ)": 1.88, "r²SCAN-D4": 1.85, "B2GP-PLYP-D3(BJ)": 2.01, "CCSD(T)": 2.09}, {"member": "WOBr3", "ωB97M-V": 2.7, "PBE0-D3(BJ)": 2.49, "r²SCAN-D4": 2.31, "B2GP-PLYP-D3(BJ)": 2.36, "CCSD(T)": 2.55}, {"member": "WOBr4", "ωB97M-V": 4.04, "PBE0-D3(BJ)": 3.71, "r²SCAN-D4": 3.51, "B2GP-PLYP-D3(BJ)": 3.62, "CCSD(T)": 3.87}], "agreement": {"margin": 0.05, "all methods": {"on_each_member's_sign": {"agree": 5, "disagree": 0}, "on_each_pair's_order": {"agree": 10, "disagree": 0}}, "PBE0-D3(BJ) against ωB97M-V": {"on_each_member's_sign": {"agree": 5, "disagree": 0}, "on_each_pair's_order": {"agree": 10, "disagree": 0}, "mean_difference": -0.196, "mean_absolute_difference_as_percent_of_the_mean_size": 9.3, "mean_absolute_difference_in_changes_between_members_as_percent_of_their_mean_size": 13.2}, "r²SCAN-D4 against ωB97M-V": {"on_each_member's_sign": {"agree": 5, "disagree": 0}, "on_each_pair's_order": {"agree": 10, "disagree": 0}, "mean_difference": -0.288, "mean_absolute_difference_as_percent_of_the_mean_size": 15.1, "mean_absolute_difference_in_changes_between_members_as_percent_of_their_mean_size": 24.2}, "B2GP-PLYP-D3(BJ) against ωB97M-V": {"on_each_member's_sign": {"agree": 5, "disagree": 0}, "on_each_pair's_order": {"agree": 10, "disagree": 0}, "mean_difference": -0.218, "mean_absolute_difference_as_percent_of_the_mean_size": 9.2, "mean_absolute_difference_in_changes_between_members_as_percent_of_their_mean_size": 13.8}, "CCSD(T) against ωB97M-V": {"on_each_member's_sign": {"agree": 5, "disagree": 0}, "on_each_pair's_order": {"agree": 10, "disagree": 0}, "mean_difference": -0.086, "mean_absolute_difference_as_percent_of_the_mean_size": 4.0, "mean_absolute_difference_in_changes_between_members_as_percent_of_their_mean_size": 6.9}}}, {"quantity": "the peak of the total cross section for ionisation by electrons, in Å²", "methods_and_checks": ["The binary-encounter-Bethe (BEB) model, on PySCF's Hartree–Fock orbitals with its threshold moved to DFT's ionisation energy, or on G₀W₀'s levels from ωB97X-D3(BJ). Both have core potentials beyond Ne. On 1 measured peak cross section of a transition metal's compound, BEB on Hartree–Fock's levels is off by 0.30 Å² (2.0%), but that is too few to judge."], "members": [{"member": "WO", "note": "The methods disagree on the spin of WO: the singlet is lower in r²SCAN-D4, by up to 0.03 eV. The relaxed WO is taken as the triplet in every method.", "BEB on Hartree–Fock's levels": 6.37, "BEB on G₀W₀'s levels": 7.66}, {"member": "WOBr", "BEB on Hartree–Fock's levels": 9.54, "BEB on G₀W₀'s levels": 11.0}, {"member": "WOBr2", "note": "The singlet of WOBr2 lies too close to its triplet to be sure of its spin.", "BEB on Hartree–Fock's levels": 12.7, "BEB on G₀W₀'s levels": 14.6}, {"member": "WOBr3", "BEB on Hartree–Fock's levels": 16.0, "BEB on G₀W₀'s levels": 18.5}, {"member": "WOBr4", "BEB on Hartree–Fock's levels": 19.5, "BEB on G₀W₀'s levels": 22.8}], "agreement": {"BEB on G₀W₀'s levels against BEB on Hartree–Fock's levels": {"on_each_member's_sign": {"agree": 5, "disagree": 0}, "on_each_pair's_order": {"agree": 10, "disagree": 0}, "mean_difference": 2.09, "mean_absolute_difference_as_percent_of_the_mean_size": 16.3, "mean_absolute_difference_in_changes_between_members_as_percent_of_their_mean_size": 15.5}}}, {"quantity": "the mean static electronic polarisability, in Å³", "methods_and_checks": ["ωB97M-V without its VV10 term, in PySCF, with all electrons in x2c-TZVPPall and diffuse functions. The polarisability is the electronic part alone, from the dipole in small static fields. The check that follows covers only the members that are marked as within it. On 16 measured polarisabilities (of hydrides, halides, three metallocenes and OsO4), ωB97M-V is off by a mean of 0.31 Å³ (3.6%), which passes the limit of 6% that was set beforehand, as do its trends."], "members": [{"member": "WO", "note": "The methods disagree on the spin of WO: the singlet is lower in r²SCAN-D4, by up to 0.03 eV. The relaxed WO is taken as the triplet in every method.", "ωB97M-V": 9.79}, {"member": "WOBr", "ωB97M-V": 10.1}, {"member": "WOBr2", "note": "The singlet of WOBr2 lies too close to its triplet to be sure of its spin.", "ωB97M-V": 12.8}, {"member": "WOBr3", "ωB97M-V": 16.2}, {"member": "WOBr4", "ωB97M-V": 20.6}]}]}